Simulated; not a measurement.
{"formula": "Cs6AlSb3", "space_group": "P2_1/m", "property": "lattice thermal conductivity", "of": {"temperature_K": 300}, "method": {"name": "the phonons' Boltzmann equation with three-phonon, four-phonon and isotope scattering, and wave-like tunnelling between branches, on forces from r²SCAN+rVV10", "program": "The DFT code, phono3py 4.13 and FourPhonon 1.3, with our own scripts for the force constants", "known_error": "In our test of r²SCAN near 300 K on 44 crystals that are bonded in three dimensions, it lay typically 13% above single crystals' measured values and 50% above polycrystals', and one in ten was off by a factor of 2."}, "notes": ["The conductivity is a mean over directions, for the perfect lattice as it is at 0 K, whether or not that survives to this temperature.", "The force constants were fitted to the forces in 70 randomly displaced supercells, with Born charges found by perturbation theory with r²SCAN.", "The strongest bonds set the cubic forces' share, which says little of a loosely held atom.", "The carriers' medians are weighted by the heat that each mode carries, and that of the free path needn't be the product of the other two. These medians follow whichever modes still carry the heat, so more scattering can raise them.", "Branches are counted from the lowest at each wavevector.", "The phonons' mesh has 385 wavevectors, and a listed mode's share of the heat is that of all its equivalent wavevectors together. The modes nearest Γ also stand for the longer waves that the mesh misses, so their shares, and those of the lowest frequencies, depend on the mesh.", "Tunnelling between branches is in the conductivity, and is left out of the shares of the heat and of the medians.", "An element's sites are numbered in the order in which the structure lists them.", "Wavevectors q are in the reciprocal axes of the conventional cell.", "The values leave out spin–orbit coupling.", "The remaining notes are on the crystal's structure and ground state.", "Without spin–orbit coupling, a narrow gap in r²SCAN+rVV10 of a compound of Sb, Te, Hg or Tl can be too wide as well as too narrow."], "caution": "Some of these results are doubtful; see the notes after them.", "structure": {"cell": {"a": 10.8, "b": 6.486, "c": 12.664, "beta": 101.09}, "sites": [["Cs", "2e", 0.0429, 0.25, 0.0776], ["Cs", "2e", 0.0516, 0.25, 0.4462], ["Cs", "2e", 0.37, 0.25, 0.9823], ["Cs", "2e", 0.3821, 0.25, 0.3262], ["Cs", "2e", 0.3998, 0.25, 0.6348], ["Cs", "2e", 0.7414, 0.25, 0.215], ["Al", "2e", 0.826, 0.25, 0.7209], ["Sb", "2e", 0.0728, 0.25, 0.7678], ["Sb", "2e", 0.6902, 0.25, 0.8762], ["Sb", "2e", 0.7125, 0.25, 0.5182]], "relaxed_in": "r²SCAN+rVV10", "starting_structure": "a measured one from the Crystallography Open Database"}, "values": {"conductivity_W_per_m_K": 0.39, "conductivity_by_axis_W_per_m_K": {"a": 0.36, "b": 0.44, "c": 0.35}, "isotopically_pure_conductivity_W_per_m_K": 0.39, "conductivity_in_100_nm_grains_W_per_m_K": 0.33, "conductivity_by_axis_within_one_100_nm_grain_W_per_m_K": {"a": 0.31, "b": 0.39, "c": 0.3}, "frequency_below_which_heat_is_carried_in_100_nm_grains_cm-1": {"50%": 22, "90%": 63}, "percent_of_heat_by_the_lowest_three_branches_in_100_nm_grains": 63, "lattice_thermal_diffusivity_mm2_per_s": 0.42, "isochoric_heat_capacity_MJ_per_m3_K": 0.93, "heat_carriers": {"median_free_path_nm": 13, "median_speed_km_per_s": 1.2, "median_lifetime_ps": 9.4, "percent_of_heat_capacity_that_carries_half_the_heat": 0.81}, "frequency_below_which_heat_is_carried_cm-1": {"50%": 19, "90%": 59}, "percent_of_heat_by_frequency_cm-1": {"0 to 10": 15, "10 to 20": 38, "20 to 30": 21, "30 to 40": 6, "40 to 50": 6, "50 to 60": 5, "60 to 70": 3, "70 to 80": 1, "80 to 90": 1, "over 90": 4}, "percent_of_heat_by_branch": {"1": 21, "2": 24, "3": 24, "4": 3, "5": 3, "6": 2, "7 to 60": 24}, "modes_that_carry_the_most_heat": [{"branch": 3, "at": "q = (0, 1/11, 0)", "equivalent_wavevectors": 2, "frequency_cm-1": 12, "speed_km_per_s": 2.5, "lifetime_ps": 26, "percent_of_heat": 2.5}, {"branch": 3, "at": "q = (0, 1/11, 1/5)", "equivalent_wavevectors": 4, "frequency_cm-1": 17, "speed_km_per_s": 2.3, "lifetime_ps": 16, "percent_of_heat": 2.5}, {"branch": 3, "at": "q = (1/7, 1/11, 0)", "equivalent_wavevectors": 4, "frequency_cm-1": 15, "speed_km_per_s": 2.2, "lifetime_ps": 19, "percent_of_heat": 2.5}, {"branch": 3, "at": "q = (0, 0, 1/5)", "equivalent_wavevectors": 2, "frequency_cm-1": 13, "speed_km_per_s": 2.3, "lifetime_ps": 22, "percent_of_heat": 2.1}, {"branch": 3, "at": "q = (1/7, 1/11, −1/5)", "equivalent_wavevectors": 4, "frequency_cm-1": 19, "speed_km_per_s": 2.3, "lifetime_ps": 14, "percent_of_heat": 1.9}, {"branch": 3, "at": "q = (1/7, 0, 0)", "equivalent_wavevectors": 2, "frequency_cm-1": 10, "speed_km_per_s": 2.3, "lifetime_ps": 25, "percent_of_heat": 1.9}, {"branch": 2, "at": "q = (0, 1/11, 0)", "equivalent_wavevectors": 2, "frequency_cm-1": 7, "speed_km_per_s": 1.5, "lifetime_ps": 56, "percent_of_heat": 1.8}, {"branch": 2, "at": "q = (0, 0, 1/5)", "equivalent_wavevectors": 2, "frequency_cm-1": 9, "speed_km_per_s": 1.6, "lifetime_ps": 40, "percent_of_heat": 1.8}], "heat_capacity_weighted_anharmonic_linewidth_percent_of_frequency": 3.7, "cubic_forces_at_classical_thermal_displacements_percent_of_harmonic": 25, "four_phonon_percent_of_heat_carrying_phonons_scattering": 13, "tunnelling_percent_of_conductivity": 27}, "ground_state": {"method": "r²SCAN+rVV10", "program": "dft", "energy_above_hull_meV_per_atom": 0, "magnetic_order": "none"}, "notes_on_the_results": {"notes": ["The conductivity would be 39% higher without four-phonon scattering, and unchanged in the relaxation-time approximation. The rise without four-phonon scattering is more than those collisions' share suggests, partly since it rests on modes with little other scattering, which are sampled coarsely.", "Our own correction for the longest sound waves, which phono3py's mesh samples poorly, gives 10% of the conductivity.", "The grains' walls are taken to scatter every phonon. The conductivity in grains includes 0.10 W/(m K) of tunnelling, which was calculated again with the walls' scattering added to the modes' widths. The values by axis within one grain include tunnelling.", "Tunnelling isn't calculated again for the mean values without four-phonon scattering and with one isotope of each element, but is held at 0.10 W/(m K).", "By the fitted force constants, the lowest optical mode at Γ is 27 cm⁻¹, moving the atoms mostly along b, with 60% of its kinetic energy on Cs (38% on Cs6 and 18% on Cs3) and 40% on Sb (21% on Sb1 and 17% on Sb2); and the lowest mode of the waves that double the cell, at q = (0, 0, 1/2), is 18 cm⁻¹, moving the atoms mostly along b, with 67% of its kinetic energy on Cs (22% on Cs3 and 21% on Cs1) and 32% on Sb (16% on Sb2 and 15% on Sb1). Under 40 cm⁻¹ the fit can be off by tens of cm⁻¹, and can hide a weak instability. A mode can be low because its atoms are heavy, so these shares needn't show which atom is held most loosely.", "A separate calculation of its harmonic spectrum, by frozen waves, found no imaginary mode at its own wavevectors."]}, "run_times": {"this_property": ["Drawing of randomly displaced supercells: 1 s on 4 vCPUs (AMD EPYC).", "r²SCAN+rVV10 single point, 74 runs: from 9 s (60 atoms, 3 k-points) to 2.2 min (100 atoms, 2×2×2 k-mesh) on 16 vCPUs, summing to 35 min.", "r²SCAN DFPT permittivity and Born charges with their ground state (20 atoms, 32 k-points, further k-points of its own for the field's response): 2.5 min on 16 vCPUs (AMD EPYC).", "phono3py and FourPhonon, phonon Boltzmann transport with three-phonon scattering and randomly sampled four-phonon processes, after a fit of force constants to given forces (20 atoms, 385 three-phonon q-points): 6.9 min on 16 vCPUs (Intel Xeon).", "Together these used 12 vCPU-hours."]}}